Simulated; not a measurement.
{"formula": "Nb2MnRu", "space_group": "P4/mmm", "property": "orbital make-up of the electronic states", "method": {"name": "r²SCAN, with Löwdin's projections of the states", "program": "our DFT code", "known_error": "In our tests on 61 crystals, our DFT code and VASP agreed within 0.05 eV on a centre and 1 point on a share nine times in ten, but another choice of orbitals often changes a share by 10 to 60% of itself, and typically moves a centre by 0.1 eV, or by 0.3 for an early metal's d and 0.7 for a metal's p."}, "notes": ["Our DFT code projects the states on free atoms' orbitals, made orthogonal by Löwdin's method, and our own script averages over energy, so counts and shares are approximate.", "A shell's centre is the mean energy of the middle 80% of its filled states, over all its element's atoms, and its marks are the means around their 10% and 90% points. Its count includes its share of the bonds, so a formally empty shell has one too.", "Energies are from the Fermi level, and states are counted down to −12 eV, or −17 for Nb 4d. A shell may have gaps between its marks, so its centre is a mean and needn't be a level. Weight in a distant band can pull a mark far out, and the centre too.", "Densities of states are of both spins, and are converged to about 5%, except beside narrow peaks and in dips. Those at the Fermi level are averaged over about 0.1 eV, so beside a steep edge they take in its tail.", "The rest of the states lies in shells that aren't named, such as most elements' outer s, or in no orbital, as between the atoms. Most metals' empty p shells aren't projected on, so their neighbours' counts and shares take in part of that weight."], "values": {"filled_shells": {"Nb 4d": {"electrons_per_atom": 4.1, "centre_eV": -3.32, "lower_mark_eV": -5.1, "upper_mark_eV": -1.2}, "Mn 3d": {"electrons_per_atom": 5.9, "centre_eV": -2.38, "lower_mark_eV": -4.0, "upper_mark_eV": -1.2}, "Ru 4d": {"electrons_per_atom": 7.3, "centre_eV": -3.48, "lower_mark_eV": -5.1, "upper_mark_eV": -1.6}}, "states_at_the_fermi_level_per_eV_per_atom": 0.53, "mean_states_per_eV_per_atom_in_ranges_from_the_fermi_level": {"−1.5 to 0 eV": 0.49, "−0.3 to 0 eV": 0.44, "0 to 0.3 eV": 0.88, "0 to 1.5 eV": 1.68}, "shares_at_the_fermi_level_percent": {"Nb 4d": 57, "Ru 4d": 22, "Mn 3d": 15, "the rest": 6}, "states_at_the_fermi_level_per_eV_per_atom_of_its_element": {"Nb 4d": 0.61, "Mn 3d": 0.32, "Ru 4d": 0.47}}, "structure": {"cell": {"a": 3.093, "c": 6.259}, "sites": [["Nb", "2g", 0, 0, 0.2373], ["Mn", "1c", 0.5, 0.5, 0], ["Ru", "1d", 0.5, 0.5, 0.5]], "relaxed_in": "r²SCAN", "starting_structure": "a calculated one from the Alexandria database"}, "ground_state": {"method": "r²SCAN", "program": "our DFT code", "energy_above_hull_meV_per_atom": 88, "magnetic_order": "none"}, "notes_on_the_results": {"notes": ["Within 1.5 eV of the Fermi level the density of states, per eV and atom and averaged over about 0.1 eV, is highest (2.53) at +0.55 eV. It stays above half of that from +0.23 to +1.48 eV. Within 1.5 eV of the Fermi level it is lowest (0.22) at −0.70 eV."]}, "run_times": {"this_property": ["Our DFT code, r²SCAN single point with density of states (4 atoms, 726 k-points, 4,851-point k-mesh for the density of states): 21 s on 4 vCPUs (Intel Xeon)."]}}